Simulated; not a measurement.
{"material": "amorphous SiO₂/largely crystalline HfO₂ with an oxide layer of 50% Al and 50% Ra", "family": "dipole layers between amorphous silica and largely crystalline hafnia", "design": {"dopant": "Ra", "codopant": "Al", "share": 50}, "added_cations_1e14_per_cm2": {"Al": 3.63, "Ra": 3.63}, "method": "Learned potentials made this structure. NEP89 quenched the two films, and PET-MAD relaxed them, and then, with every mass set to 25 u, melted the middle of the stack at 5000 K, held it at 3200 K for 4.5 ps, cooled it to 1400 K in 9 ps and then to 100 K, and relaxed it. r²SCAN at 500 eV (PAW, Γ point, dipole correction) then relaxed it for up to 12 steps, towards 0.12 eV/Å. Atoms tagged 0 stayed where the potentials put them, and those tagged 2 moved as one body. The undoped stacks' and crystalline oxides' values were calculated beforehand in the DFT code, with the same PAW files. A threshold shift is the vacuum step of a blank, which is the same stack with a layer of HfO₂, less this stack's.", "check_against_measurements": "This method missed its check: for six elements, differences between mean shifts were 0.32 V off, where 0.25 was allowed and predicting no change gives 0.44. That supports a large change's direction, and not its size. The other quantities are unchecked. Measured with Al alone, in other stacks: +40 mV for each 10¹⁴/cm² (Suarez-Segovia et al., IEEE Electron Device Letters), and +0.12 V for 0.56 nm of its oxide (Zheng et al., IEEE Transactions on Electron Devices, 2022). No measured shift was compared for Ra.", "limits": "There is no silicon channel, gate metal or fixed charge, and the layer was put at the interface by hand. The potentials have no explicit long-range electrostatics. PET-MAD's energies favour large dipoles more than r²SCAN's do, so it probably exaggerates differences between layers. The slab's free faces can set its gap. The melt's height is fixed by an assumed volume for each oxide, which the added thickness mostly repeats.", "note": "This is one small glass. Its step scatters from glass to glass by 0.6 to 1.2 V, depending on the layer, so only the mean of many is a prediction. A state's shares are as the DFT code divides it among the atoms, and another division would give other shares.", "zero_of_the_shifts": "The blank only adds HfO₂ to HfO₂, which should shift nothing, yet its vacuum step lies 0.26 ± 0.05 V from that of the stack with no layer, for an unknown cause. So the zero of these shifts is unsure by about that much, and those from the blank were mostly more negative than the measured ones.", "threshold_shift_of_all_cells_V": {"mean": -0.494, "standard_error": 0.077, "cells": 127, "mean_from_the_stack_with_no_layer": -0.227}, "r2SCAN": {"vacuum_step_hafnia_less_silica_eV": -1.284, "slab_gap_eV": 4.074, "highest_filled_state_shares": {"O": 0.93, "Si": 0.0, "Hf": 0.03, "Ra": 0.03, "Al": 0.0}, "lowest_empty_state_shares": {"O": 0.4, "Si": 0.0, "Hf": 0.6, "Ra": 0.0, "Al": 0.0}, "threshold_shift_V": 0.268, "largest_force_left_eV_per_angstrom": 0.599, "dopants": {"Al": {"effective_coordination_number": 4.63, "oxygen_bond_angstrom": 1.835, "share_of_its_oxygens_on_Si": 0.26, "share_of_its_oxygens_on_Hf": 0.79}, "Ra": {"effective_coordination_number": 6.46, "oxygen_bond_angstrom": 2.84, "share_of_its_oxygens_on_Si": 0.21, "share_of_its_oxygens_on_Hf": 0.79}}, "Si_O_Si_bridges": 46, "oxygens_on_one_Si": 5, "O_O_bonds": 0}, "structure_from_the_learned_potentials": {"cell_angstrom": [10.5, 10.5, 29.0], "elements": "O Si O O O Si Si Si Si O O Si O O O O Si O O O O O O Si O Si O O O O O Si O O O O Si O O Si O O Si O Si Si O O O Si Si Si Si O Si Si O Si O O O Si Si O O O O O O O O O O Hf O O O Hf Hf Hf O O O Hf O O O O Hf Hf Hf Hf O Hf Hf O O O O O Hf Hf O O O Hf Hf Hf O O O O O O O Hf O O O O O O O Hf O O Hf Hf Hf O O Hf O O O O Hf O O O O O O Hf Ra Al O Al O O O O Ra O O Ra O O O Al Ra Al", "tags": "100111011111110000011000110101110111101010111000010100011101000001110001222211122121211111112122112221212221222211121112211212122111221122112212111111111111111111", "positions_angstrom": [[4.636, 9.717, 12.015], [4.524, 10.298, 5.777], [1.972, 4.996, 6.323], [3.332, 0.006, 9.847], [1.729, 3.76, 10.431], [4.377, 2.773, 12.012], [3.104, 3.962, 6.893], [9.908, 6.462, 12.197], [5.83, 9.011, 11.139], [1.037, 8.676, 10.036], [1.729, 5.196, 12.616], [0.699, 9.02, 11.578], [3.45, 1.456, 12.2], [7.489, 3.366, 10.556], [4.598, 0.019, 7.415], [3.506, 0.895, 5.114], [0.924, 6.164, 6.788], [7.426, 4.479, 6.17], [9.435, 8.549, 8.487], [10.032, 4.922, 11.573], [7.202, 9.777, 11.508], [1.912, 10.171, 6.719], [0.801, 6.593, 8.357], [9.848, 1.529, 6.121], [0.453, 7.756, 12.567], [6.882, 6.235, 11.608], [3.828, 8.836, 5.553], [8.422, 1.523, 12.142], [4.62, 3.964, 6.226], [3.874, 3.996, 12.948], [3.576, 5.618, 10.812], [10.482, 7.629, 9.325], [3.237, 8.404, 8.071], [5.886, 2.344, 12.483], [6.324, 4.856, 12.257], [3.778, 6.711, 13.333], [3.308, 0.018, 11.473], [7.57, 10.186, 7.37], [8.229, 3.637, 13.361], [2.565, 8.672, 6.597], [9.89, 9.956, 11.843], [9.697, 3.078, 6.528], [7.118, 3.374, 12.134], [5.943, 7.523, 11.717], [3.302, 5.522, 12.435], [2.15, 1.126, 5.997], [9.974, 0.565, 7.434], [9.91, 5.659, 6.404], [6.497, 2.114, 6.757], [3.2, 4.292, 9.937], [7.138, 0.727, 6.187], [8.54, 0.174, 11.27], [8.919, 4.444, 6.876], [8.658, 4.427, 8.494], [4.135, 9.626, 8.7], [7.331, 4.481, 9.385], [5.416, 9.068, 9.568], [0.874, 4.067, 11.807], [6.092, 4.233, 8.372], [1.992, 9.844, 12.133], [2.488, 2.455, 6.893], [8.942, 10.105, 8.252], [6.124, 3.7, 6.829], [1.508, 7.546, 6.114], [8.492, 1.073, 5.342], [7.144, 5.943, 10.049], [8.712, 0.339, 9.68], [9.678, 7.073, 10.588], [3.309, 4.565, 8.358], [6.03, 0.002, 5.241], [0.724, 1.404, 5.264], [4.29, 3.169, 10.441], [3.661, 2.718, 22.068], [5.411, 3.835, 22.35], [0.164, 5.245, 21.868], [5.404, 5.206, 23.818], [1.866, 4.005, 20.188], [7.382, 0.208, 19.679], [7.044, 5.356, 19.78], [7.164, 1.252, 23.459], [7.162, 10.496, 21.877], [8.952, 9.266, 20.192], [1.91, 10.456, 23.831], [5.315, 3.046, 18.111], [7.158, 7.969, 22.06], [5.432, 9.649, 20.126], [2.546, 0.792, 15.111], [9.106, 1.3, 19.559], [1.797, 7.942, 18.45], [3.498, 0.058, 19.779], [0.216, 5.391, 19.695], [0.318, 5.707, 15.955], [3.649, 5.246, 21.868], [0.146, 0.088, 19.776], [8.914, 3.834, 22.352], [8.908, 5.209, 23.82], [4.542, 2.573, 16.256], [8.876, 4.478, 20.113], [8.916, 10.456, 23.829], [5.411, 10.457, 23.832], [5.408, 9.087, 22.36], [3.679, 5.511, 19.71], [3.658, 10.494, 21.875], [9.686, 1.493, 14.884], [0.163, 2.719, 22.07], [3.654, 6.497, 23.453], [1.912, 3.836, 22.356], [2.538, 2.571, 15.9], [0.163, 10.497, 21.872], [0.157, 7.971, 22.063], [5.415, 2.399, 23.879], [1.904, 7.649, 23.883], [3.676, 9.412, 18.134], [7.631, 6.982, 18.764], [1.758, 1.279, 19.901], [3.662, 1.25, 23.459], [0.221, 4.83, 17.803], [10.342, 7.245, 19.04], [1.527, 2.245, 17.506], [1.914, 2.399, 23.886], [5.409, 7.647, 23.881], [1.902, 9.242, 20.184], [6.659, 1.65, 18.448], [7.156, 6.5, 23.448], [5.405, 6.674, 19.996], [7.154, 5.245, 21.864], [5.416, 8.15, 18.558], [8.909, 9.087, 22.355], [0.163, 1.248, 23.46], [7.39, 9.428, 18.188], [1.968, 6.528, 19.928], [7.508, 6.379, 16.655], [7.165, 2.72, 22.065], [8.904, 7.649, 23.88], [9.069, 7.591, 16.662], [3.483, 4.149, 18.208], [1.907, 9.087, 22.356], [3.657, 7.97, 22.069], [1.674, 4.336, 15.441], [5.426, 4.047, 20.121], [1.908, 5.207, 23.83], [8.912, 2.4, 23.886], [3.985, 1.837, 19.074], [0.157, 6.501, 23.453], [4.19, 5.85, 15.583], [9.508, 2.257, 13.359], [1.466, 7.268, 16.534], [8.327, 5.308, 14.139], [8.87, 4.903, 15.885], [8.222, 6.497, 12.531], [6.638, 4.68, 17.81], [0.509, 2.742, 12.626], [4.89, 10.359, 15.076], [0.183, 9.547, 18.044], [5.887, 7.688, 16.68], [0.361, 9.697, 15.18], [3.702, 6.938, 18.202], [6.837, 5.946, 14.839], [10.002, 5.99, 13.954], [8.975, 8.292, 18.427], [9.194, 2.606, 17.199], [2.366, 2.747, 19.004]]}, "structure_after_r2SCAN": {"cell_angstrom": [10.5, 10.5, 29.0], "elements": "O Si O O O Si Si Si Si O O Si O O O O Si O O O O O O Si O Si O O O O O Si O O O O Si O O Si O O Si O Si Si O O O Si Si Si Si O Si Si O Si O O O Si Si O O O O O O O O O O Hf O O O Hf Hf Hf O O O Hf O O O O Hf Hf Hf Hf O Hf Hf O O O O O Hf Hf O O O Hf Hf Hf O O O O O O O Hf O O O O O O O Hf O O Hf Hf Hf O O Hf O O O O Hf O O O O O O Hf Ra Al O Al O O O O Ra O O Ra O O O Al Ra Al", "tags": "100111011111110000011000110101110111101010111000010100011101000001110001222211122121211111112122112221212221222211121112211212122111221122112212111111111111111111", "positions_angstrom": [[4.603, 9.644, 11.97], [4.524, 10.298, 5.777], [1.972, 4.996, 6.323], [3.31, -0.013, 9.831], [1.635, 3.77, 10.296], [4.316, 2.699, 11.977], [3.104, 3.962, 6.893], [9.79, 6.353, 12.164], [5.786, 8.912, 11.106], [0.997, 8.608, 10.073], [1.618, 5.04, 12.573], [0.666, 8.92, 11.624], [3.357, 1.401, 12.178], [7.506, 3.219, 10.453], [4.598, 0.019, 7.415], [3.506, 0.895, 5.114], [0.924, 6.164, 6.788], [7.426, 4.479, 6.17], [9.435, 8.549, 8.487], [9.923, 4.836, 11.499], [7.208, 9.593, 11.471], [1.912, 10.171, 6.719], [0.801, 6.593, 8.357], [9.848, 1.529, 6.121], [0.359, 7.629, 12.581], [6.792, 6.131, 11.563], [3.828, 8.836, 5.553], [8.323, 1.399, 12.142], [4.62, 3.964, 6.226], [3.842, 3.935, 12.913], [3.496, 5.582, 10.851], [10.448, 7.594, 9.328], [3.237, 8.404, 8.071], [5.826, 2.219, 12.346], [6.334, 4.689, 12.124], [3.548, 6.574, 13.471], [3.271, -0.039, 11.458], [7.57, 10.186, 7.37], [8.183, 3.483, 13.283], [2.565, 8.672, 6.597], [9.853, 9.864, 11.884], [9.697, 3.078, 6.528], [7.116, 3.167, 12.032], [5.81, 7.397, 11.64], [3.186, 5.434, 12.465], [2.15, 1.126, 5.997], [9.974, 0.565, 7.434], [9.91, 5.659, 6.404], [6.497, 2.114, 6.757], [3.144, 4.278, 9.926], [7.138, 0.727, 6.187], [8.505, 0.048, 11.267], [8.919, 4.444, 6.876], [8.658, 4.427, 8.494], [4.135, 9.626, 8.7], [7.335, 4.422, 9.376], [5.413, 9.037, 9.53], [0.776, 3.978, 11.681], [6.092, 4.233, 8.372], [2.001, 9.701, 12.114], [2.488, 2.455, 6.893], [8.942, 10.105, 8.252], [6.124, 3.7, 6.829], [1.508, 7.546, 6.114], [8.492, 1.073, 5.342], [7.139, 5.886, 10.017], [8.698, 0.296, 9.693], [9.625, 7.008, 10.56], [3.309, 4.565, 8.358], [6.03, 0.002, 5.241], [0.724, 1.404, 5.264], [4.199, 3.124, 10.411], [3.014, 2.215, 21.939], [4.764, 3.332, 22.22], [-0.482, 4.742, 21.738], [4.758, 4.702, 23.689], [1.191, 3.48, 20.078], [6.715, -0.258, 19.566], [6.386, 4.781, 19.606], [6.517, 0.748, 23.33], [6.515, 9.992, 21.748], [8.327, 8.763, 20.068], [1.263, 9.952, 23.702], [4.591, 2.489, 17.918], [6.512, 7.466, 21.931], [4.77, 9.133, 20.076], [1.806, -0.129, 15.12], [8.468, 0.78, 19.375], [1.095, 7.428, 18.364], [2.881, -0.446, 19.64], [-0.42, 4.857, 19.575], [-0.025, 5.128, 15.861], [3.003, 4.742, 21.738], [-0.47, -0.38, 19.64], [8.268, 3.33, 22.223], [8.261, 4.705, 23.69], [3.628, 2.088, 16.174], [8.236, 3.928, 19.976], [8.27, 9.953, 23.7], [4.765, 9.953, 23.703], [4.762, 8.583, 22.23], [3.027, 5.039, 19.611], [3.012, 9.991, 21.746], [9.921, 1.464, 14.824], [-0.483, 2.215, 21.941], [3.008, 5.994, 23.324], [1.265, 3.333, 22.227], [1.608, 1.755, 15.661], [-0.484, 9.993, 21.742], [-0.489, 7.467, 21.934], [4.768, 1.895, 23.75], [1.257, 7.146, 23.753], [3.183, 8.964, 17.996], [7.059, 6.413, 18.662], [1.131, 0.786, 19.816], [3.016, 0.746, 23.33], [-0.273, 4.276, 17.711], [9.675, 6.704, 18.88], [0.836, 1.712, 17.422], [1.267, 1.895, 23.757], [4.763, 7.143, 23.752], [1.296, 8.735, 20.058], [5.996, 1.164, 18.348], [6.51, 5.996, 23.319], [4.804, 6.142, 19.866], [6.507, 4.741, 21.734], [4.781, 7.657, 18.465], [8.263, 8.583, 22.226], [-0.483, 0.744, 23.33], [6.652, 8.884, 18.175], [1.282, 6.018, 19.854], [6.954, 5.984, 16.514], [6.519, 2.216, 21.936], [8.258, 7.145, 23.751], [8.285, 7.401, 16.594], [2.836, 3.686, 18.157], [1.261, 8.583, 22.227], [3.01, 7.466, 21.94], [1.254, 3.799, 15.266], [4.782, 3.516, 19.994], [1.261, 4.703, 23.7], [8.266, 1.896, 23.757], [3.33, 1.357, 19.001], [-0.489, 5.997, 23.324], [3.677, 5.008, 15.651], [9.519, 2.157, 13.296], [0.904, 6.803, 16.416], [8.075, 5.17, 14.031], [8.465, 4.626, 15.76], [8.11, 6.472, 12.481], [5.988, 4.126, 17.617], [0.417, 2.596, 12.386], [3.924, 8.962, 14.839], [-0.378, 9.03, 17.963], [5.216, 7.064, 16.62], [-0.458, 9.013, 15.132], [3.021, 6.483, 18.171], [6.526, 5.778, 14.598], [9.794, 5.805, 13.91], [8.291, 7.795, 18.395], [8.509, 2.232, 17.114], [1.717, 2.251, 18.865]]}, "run_times": ["melt and quench of 2 cells with the learned potential PET-MAD, 64 runs (162 atoms): 1,942 to 4,843 s each on 4 vCPUs (AMD EPYC, Intel Xeon).", "r²SCAN relaxation, 128 runs (162 atoms): 213 to 3,487 s each on 16 vCPUs (AMD EPYC, Intel Xeon).", "HSE06 single point, 4 runs (162 atoms): 489 to 642 s each on 16 vCPUs (AMD EPYC)."]}